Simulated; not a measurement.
{"formula": "Ce3Cu4As4O2", "space_group": "I4/mmm", "property": "band gap", "method": {"name": "HSE06, without phonons or spin–orbit coupling", "program": "dft", "known_error": "In our tests HSE06 left no gap in two magnets that are measured to have one of about 1 eV or more."}, "notes": ["The calculation keeps the crystal's symmetry, so it could miss a gap that needs orbitals or charges to order, or atoms to pair.", "The remaining notes are on the crystal's structure and ground state.", "r²SCAN leaves the 4f electron of trivalent Ce at the Fermi level, which can make an insulator a metal. A partly filled 4f shell has several states in r²SCAN, and a calculation can end in one that is up to 0.1 eV per atom above the lowest. r²SCAN binds monovalent Cu in oxides too weakly against divalent Cu and the metal, by about 0.1 eV for each Cu atom in our test against measurement. So it makes Cu₂O unstable against CuO and Cu, though the real one is stable.", "r²SCAN can give a metal moments that are too large, or that the real one lacks, and can choose the wrong order."], "caution": "Some of these results are doubtful; see the notes after them.", "values": {"band_gap_eV": 0.0, "sizes_of_the_largest_moments_within_atomic_spheres_μB": {"Ce": 0.95}}, "structure": {"cell": {"a": 4.016, "c": 27.707}, "sites": [["Ce", "2a", 0, 0, 0], ["Ce", "4e", 0, 0, 0.294], ["Cu", "8g", 0, 0.5, 0.0995], ["As", "4e", 0, 0, 0.1481], ["As", "4e", 0, 0, 0.4527], ["O", "4d", 0, 0.5, 0.25]], "relaxed_in": "r²SCAN", "starting_structure": "a calculated one, made by putting other elements into a structure from the Materials Project or the Crystallography Open Database and relaxing it with the learned potential PET-OMat"}, "ground_state": {"method": "r²SCAN", "program": "dft", "energy_above_hull_meV_per_atom": 13, "band_gap_eV": 0.0, "magnetic_order": "antiferromagnetic"}, "notes_on_the_results": {"notes": ["The moments change markedly in HSE06: one on Ce is 0.95 μB and has turned over, against 0.83 μB in r²SCAN.", "The remaining notes are on the crystal's structure and ground state.", "In its magnetic order, a distortion shifts atoms by up to 0.03 Å, which is averaged out in the structure that is given."]}, "run_times": {"this_property": ["HSE06 single point with band energies, with its SCF unconverged, 3 runs (26 atoms, 49 k-points, bands at 12 k-points, spin-polarised): 7.5 to 37 min each on 32 vCPUs (Intel Xeon), summing to 64 min.", "HSE06 single point with band energies (26 atoms, 49 k-points, bands at 12 k-points, spin-polarised): 5.6 h on 32 vCPUs (Intel Xeon).", "PBEsol+U single point, with its SCF unconverged, 2 runs (26 atoms, 10 k-points, spin-polarised): 13 to 14 min each on 16 vCPUs (Intel Xeon).", "PBEsol+U single point (26 atoms, 10 k-points, spin-polarised): 19 min on 16 vCPUs (Intel Xeon).", "PBEsol+U single point (26 atoms, 10 k-points, spin-polarised): 3.5 min on 4 vCPUs (Intel Xeon).", "PBEsol+U search for the lowest filling of the orbitals (26 atoms, 10 k-points, spin-polarised, light settings): 21 min on 16 vCPUs (Intel Xeon).", "Together these used 231 vCPU-hours."]}}